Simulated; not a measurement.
{"formula": "La7Nb3W4O30", "space_group": "P-1", "property": "band gap", "method": {"name": "HSE06, without phonons or spin–orbit coupling, but for the values that name the coupling", "program": "dft"}, "notes": ["The change that spin–orbit coupling makes to the gap is from HSE06 made self-consistent with it.", "Coordinates of k are in the reciprocal axes of the conventional cell."], "structure": {"cell": {"a": 6.874, "b": 10.116, "c": 10.171, "alpha": 115.14, "beta": 103.41, "gamma": 102.55}, "sites": [["La", "1a", 0, 0, 0], ["La", "2i", 0.1194, 0.7579, 0.5726], ["La", "2i", 0.3576, 0.8048, 0.2343], ["La", "2i", 0.4497, 0.575, 0.8089], ["Nb", "1d", 0.5, 0, 0], ["Nb", "2i", 0.0243, 0.3884, 0.1735], ["W", "2i", 0.1475, 0.1708, 0.7878], ["W", "2i", 0.3578, 0.211, 0.3798], ["O", "2i", 0.0135, 0.2228, 0.9389], ["O", "2i", 0.0387, 0.5138, 0.6501], ["O", "2i", 0.0506, 0.802, 0.3397], ["O", "2i", 0.0693, 0.0567, 0.2825], ["O", "2i", 0.2153, 0.2765, 0.2245], ["O", "2i", 0.22, 0.6142, 0.958], ["O", "2i", 0.2231, 0.8257, 0.857], ["O", "2i", 0.2566, 0.0444, 0.6597], ["O", "2i", 0.265, 0.5454, 0.2101], ["O", "2i", 0.2889, 0.3352, 0.5363], ["O", "2i", 0.356, 0.1404, 0.9625], ["O", "2i", 0.3696, 0.3472, 0.8633], ["O", "2i", 0.3885, 0.0354, 0.1733], ["O", "2i", 0.4012, 0.657, 0.6087], ["O", "2i", 0.4958, 0.8706, 0.5239]], "relaxed_in": "r²SCAN", "starting_structure": "a calculated one from the Materials Project"}, "values": {"band_gap_eV": 4.85, "gap_type": "indirect, but nearly direct", "valence_top_at": "zone-boundary point k = (0, 0.5, −0.5)", "conduction_bottom_at": "zone-boundary point k = (0, 0.5, 0)", "least_direct_gap_eV": 4.87, "least_direct_gap_at": "zone-boundary point k = (0, 0.5, 0)", "band_gap_with_spin_orbit_eV": 4.8, "least_direct_gap_with_spin_orbit_eV": 4.81}, "ground_state": {"method": "r²SCAN", "program": "dft", "energy_above_hull_meV_per_atom": 2, "band_gap_eV": 3.79, "band_gap_with_spin_orbit_eV": 3.74, "magnetic_order": "none"}, "notes_on_the_results": {"on_the_method": {"known_error": "In our tests on 35 oxides of early transition metals to which it gave over 4 eV, HSE06's gap was always wider than the measured one, mostly an edge of absorption, by 1.0 eV on average."}}, "run_times": {"this_property": ["HSE06 single point with band energies, 2 runs (44 atoms, 12 k-points): 76 s (bands at 2 k-points) and 2.5 min (bands at 8 k-points) on 16 vCPUs (Intel Xeon).", "HSE06+SOC single point with band energies (44 atoms, 12 k-points, bands at 2 k-points): 13 min on 32 vCPUs (Intel Xeon).", "Together these used 7.8 vCPU-hours."]}}